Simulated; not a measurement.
{"formula": "La6Pd5Ag", "space_group": "Immm", "property": "electric field gradients and quadrupole couplings", "method": {"name": "r²SCAN", "program": "our DFT code", "known_error": "In our tests on 74 crystals, 83 quadrupole couplings of various elements lay typically 10% from the measured ones, and within 25% four times in five, though small ones can be far off."}, "notes": ["The gradients are for atoms at rest. Vzz is the tensor's principal value of largest size. A coupling is the size of eQVzz/h, for the isotope's tabulated quadrupole moment Q (Stone, IAEA, INDC(NDS)-0833, 2021). A site's number counts its element's sites in the structure's order."], "caution": "Some of these results are doubtful; see the notes after them.", "structure": {"cell": {"a": 5.194, "b": 7.404, "c": 15.666}, "sites": [["La", "4g", 0, 0.2407, 0], ["La", "8l", 0, 0.2544, 0.3272], ["Pd", "2b", 0, 0.5, 0.5], ["Pd", "4i", 0, 0, 0.1654], ["Pd", "4j", 0.5, 0, 0.347], ["Ag", "2c", 0.5, 0.5, 0]], "relaxed_in": "r²SCAN", "starting_structure": "a calculated one from the Alexandria database"}, "values": {"sites": {"La1": {"Vzz_1e21_V_per_m2": 2.04, "asymmetry": 0.39, "Vzz_axis": "along b", "isotope": "139La", "quadrupole_coupling_size_MHz": 10.1, "highest_NQR_line_MHz": 2.14}, "La2": {"Vzz_1e21_V_per_m2": -1.87, "asymmetry": 0.11, "Vzz_axis": "at 44° to its shortest bond (to Pd)", "isotope": "139La", "quadrupole_coupling_size_MHz": 9.29, "highest_NQR_line_MHz": 1.99}, "Pd1": {"Vzz_1e21_V_per_m2": 3.67, "asymmetry": 0.56, "isotope": "105Pd", "quadrupole_coupling_size_MHz": 58.5, "highest_NQR_line_MHz": 16.6}, "Pd2": {"Vzz_1e21_V_per_m2": null}, "Pd3": {"Vzz_1e21_V_per_m2": -2.54, "asymmetry": 0.14, "isotope": "105Pd", "quadrupole_coupling_size_MHz": 40.6, "highest_NQR_line_MHz": 12.1}, "Ag": {"Vzz_1e21_V_per_m2": -2.6, "asymmetry": 0.19}}}, "ground_state": {"method": "r²SCAN", "program": "our DFT code", "energy_above_hull_meV_per_atom": 69, "magnetic_order": "none"}, "notes_on_the_results": {"notes": ["In 10²¹ V/m², Vzz comes out as +0.66 (asymmetry 0.04) at Pd2. That isn't given as a value, since it changes much with the k-points.", "At La1, a coarser mesh of k-points changes the gradient by 10%.", "At La2, a coarser mesh of k-points changes the gradient by 7%.", "The gradient at Pd1 and Pd3 is what is left of large parts that cancel. In our repeats of gradients over 0.3 × 10²¹ V/m² that passed our other checks, our DFT code's and VASP's sizes differed by over a quarter at 3 of 36 sites of Pd and 12 of 55 of Pt.", "At Pd1, Pd3 and Ag, a coarser mesh of k-points may change the gradient by up to a quarter, or by 0.04 × 10²¹ V/m² where it is small."]}, "run_times": {"this_property": ["Our DFT code, r²SCAN single point with electric field gradients, 2 runs (12 atoms): 26 s (576 k-points) and 27 s (320 k-points) on 16 vCPUs (Intel Xeon)."]}}